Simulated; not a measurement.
{"material": "amorphous Si₆₄Ge₃₆ oxide", "family": "silicate glasses and oxynitrides", "design": {"base": "Si", "second": "Ge", "second_percent": 36, "third": null, "third_percent": 0, "fourth": null, "fourth_percent": 0, "nitrogen": 0}, "nominal_atomic_percent": {"Ge": 12.0, "O": 66.67, "Si": 21.33}, "method": "One cell of this glass, which learned potentials quenched from the melt and DFT then relaxed. One cell's values scatter about the glass's. Springs kept the hot anions from pairing. So fast a quench leaves more disorder than a real glass has, and the composition may really crystallise or unmix. VASP then calculated the cells in r²SCAN+rVV10 at one k-point, without spin. A cell counts as relaxed if no force is over 0.15 eV/Å. A learned potential proposes how the ions follow a strain or a field, and directions in which it slides are pinned. That can leave one cell's modulus a fifth too high. The moduli are Voigt's averages, an upper bound. Neighbours are counted within 1.32 times the cation's usual distance to its three nearest anions, and their means are over the cations. The mean bond length averages each kind of bond's median. The formation energy is from the elements' crystals and molecules, whose runs had their own cutoff and k-meshes, with no correction. The electrons' responses are plain r²SCAN's. The spectrum is of independent electrons on a finer mesh, with the empty bands raised by HSE06's shift. Tauc's line is fitted where α is 30,000 to 200,000 per cm, and no gap is given where it ends well below the cells' lowest transitions. The index is at 633 nm, from ε∞ in a finite field, with that spectrum's dispersion.", "check_against_measurements": {"summary": "Against measurements on dense films and bulk glasses of oxides and oxynitrides, this method's mean error, and its root-mean-square error in a change, were: density 1% low and 5% (45 cases); Young's modulus 18% low and 21% (29 cases); index 1% high and 3% (34 cases); dielectric constant κ 3% low and 37% (76 cases); Tauc gap 13% low and 23% (31 cases, and 1 with no value). Over amorphous materials of all sorts, they were 1% high and 2% for 50 bond lengths, and 1% high and 13% for 53 coordination numbers. No formation energy or thermal conductivity was compared.", "properties": {"density": {"bar": "met", "least_change_taken_as_resolved": "12%"}, "Young's modulus": {"bar": "missed, with an error in a change of 21% (23% among films), against a bar of 11% and 64% for predicting no change", "least_change_taken_as_resolved": "26%"}, "refractive index": {"bar": "missed, with an error in a change of 4.1% among films, against a bar of 3.5% and 19% for predicting no change", "least_change_taken_as_resolved": "7%"}, "dielectric constant κ": {"bar": "missed, with an error in a change of 37% (45% among films), against a bar of 15% and 90% for predicting no change", "least_change_taken_as_resolved": "45%"}, "Tauc gap": {"bar": "missed, with an error in a change of 23%, against a bar of 9% and 39% for predicting no change", "least_change_taken_as_resolved": "26%"}, "mean bond length": {"bar": "missed, with an error in a change of 2.7% among films, against a bar of 2% and 22% for predicting no change", "least_change_taken_as_resolved": "4%"}, "mean coordination number": {"bar": "missed, with an error in a change of 13% (15% among films), against a bar of 10% and 69% for predicting no change", "least_change_taken_as_resolved": "17%"}}}, "atoms_in_the_cell": {"Ge": 12, "O": 66, "Si": 21}, "density_g_per_cm3": 2.77, "youngs_modulus_gpa": 61.739, "mean_coordination": 4.0, "mean_bond_length_angstrom": 1.666, "formation_energy_ev_per_atom": -2.518, "static_dielectric_constant": 4.231, "refractive_index": 1.514, "tauc_gap_ev": 6.318, "bulk_modulus_gpa": 36.187, "shear_modulus_gpa": 25.393, "electronic_dielectric_constant": 2.263, "hse06_gap_between_levels_at_gamma_ev": 6.121, "failures": [], "structure_from_the_learned_potential": {"cubic_cell_side_angstrom": 11.523, "positions_angstrom": {"Ge": [[3.527, 5.633, 1.907], [10.876, 1.385, 7.277], [4.789, 0.598, 7.925], [11.297, 5.664, 4.757], [6.399, 8.085, 9.654], [2.575, 9.525, 6.171], [9.9, 7.837, 6.623], [2.156, 9.875, 1.103], [10.619, 1.421, 2.892], [7.814, 5.873, 5.62], [2.785, 6.603, 4.697], [4.483, 3.345, 9.079]], "O": [[3.586, 5.92, 6.075], [3.004, 11.134, 1.93], [10.513, 0.592, 8.77], [0.608, 6.03, 10.465], [9.603, 2.427, 3.885], [2.803, 2.897, 8.9], [4.791, 3.569, 5.493], [10.553, 8.64, 8.008], [0.408, 10.138, 1.32], [5.302, 9.289, 10.238], [3.103, 2.139, 4.074], [2.237, 10.923, 5.163], [0.547, 0.964, 3.749], [2.346, 3.29, 6.32], [9.842, 11.49, 2.356], [9.06, 9.057, 5.686], [1.948, 8.583, 2.317], [10.93, 4.147, 5.525], [8.784, 6.823, 1.318], [7.935, 8.024, 10.482], [8.79, 6.506, 6.95], [2.229, 8.167, 5.158], [3.169, 6.148, 9.88], [4.578, 6.22, 0.653], [1.941, 5.642, 1.219], [7.652, 11.126, 1.166], [10.908, 5.426, 1.122], [6.837, 8.618, 1.259], [0.278, 10.097, 9.784], [1.407, 9.838, 7.421], [11.231, 7.082, 5.771], [7.804, 7.147, 4.395], [4.155, 9.313, 6.856], [2.176, 2.18, 1.49], [9.521, 2.211, 6.54], [4.762, 4.147, 10.589], [4.852, 4.579, 7.917], [10.041, 5.693, 3.522], [0.125, 9.89, 4.025], [5.775, 6.491, 9.856], [7.788, 9.662, 3.424], [10.951, 7.822, 2.5], [11.071, 2.276, 1.461], [3.898, 4.019, 2.404], [4.75, 11.47, 0.004], [0.752, 0.993, 10.933], [9.877, 0.017, 11.152], [3.976, 1.21, 6.495], [1.476, 5.08, 8.133], [5.467, 10.589, 2.453], [4.678, 1.589, 2.071], [5.469, 1.931, 8.834], [6.156, 5.816, 6.046], [2.854, 9.66, 11.051], [1.388, 7.727, 8.774], [8.27, 4.228, 5.266], [3.798, 11.201, 9.06], [6.044, 11.033, 7.397], [1.413, 5.629, 4.176], [6.394, 9.162, 5.503], [11.366, 0.169, 6.109], [9.371, 9.28, 0.802], [0.883, 3.634, 11.29], [3.836, 6.617, 3.306], [6.523, 8.461, 7.96], [0.407, 2.625, 7.891]], "Si": [[0.682, 11.248, 4.783], [7.764, 8.747, 4.747], [3.557, 2.502, 5.577], [4.523, 0.069, 1.604], [4.855, 4.949, 6.352], [0.723, 5.158, 0.288], [1.675, 6.23, 9.278], [9.577, 3.255, 5.286], [3.407, 2.498, 2.509], [1.739, 3.501, 7.81], [4.186, 10.417, 10.433], [10.159, 6.462, 2.093], [5.769, 9.487, 6.943], [6.915, 10.009, 2.099], [11.157, 0.043, 10.157], [9.259, 10.899, 0.961], [0.389, 9.09, 2.633], [8.231, 8.144, 0.559], [4.558, 5.775, 10.62], [0.869, 2.203, 0.522], [0.517, 9.07, 8.53]]}}, "structure_relaxed_by_dft": {"cubic_cell_side_angstrom": 11.47, "positions_angstrom": {"Ge": [[3.529, 5.637, 1.911], [10.812, 1.371, 7.244], [4.781, 0.593, 7.891], [11.25, 5.62, 4.753], [6.396, 8.033, 9.577], [2.569, 9.512, 6.147], [9.86, 7.81, 6.599], [2.131, 9.803, 1.089], [10.569, 1.426, 2.864], [7.765, 5.852, 5.594], [2.769, 6.59, 4.692], [4.467, 3.321, 9.068]], "O": [[3.54, 5.901, 6.083], [2.96, 11.082, 1.91], [10.471, 0.538, 8.717], [0.609, 6.065, 10.43], [9.557, 2.419, 3.867], [2.789, 2.86, 8.876], [4.764, 3.566, 5.474], [10.508, 8.614, 7.987], [0.386, 10.081, 1.32], [5.293, 9.24, 10.144], [3.085, 2.131, 4.049], [2.249, 10.9, 5.118], [0.566, 0.967, 3.688], [2.317, 3.261, 6.298], [9.77, 11.448, 2.352], [9.024, 9.026, 5.652], [1.933, 8.511, 2.31], [10.877, 4.107, 5.529], [8.724, 6.771, 1.32], [7.929, 7.975, 10.413], [8.752, 6.473, 6.924], [2.2, 8.153, 5.141], [3.167, 6.126, 9.838], [4.578, 6.236, 0.66], [1.943, 5.635, 1.22], [7.593, 11.07, 1.13], [10.86, 5.392, 1.134], [6.783, 8.566, 1.221], [0.302, 10.034, 9.778], [1.398, 9.844, 7.391], [11.196, 7.047, 5.758], [7.771, 7.112, 4.354], [4.143, 9.269, 6.84], [2.178, 2.19, 1.464], [9.441, 2.186, 6.526], [4.731, 4.124, 10.584], [4.823, 4.558, 7.907], [9.977, 5.634, 3.532], [0.121, 9.841, 4.019], [5.775, 6.441, 9.801], [7.77, 9.613, 3.372], [10.876, 7.769, 2.523], [11.018, 2.284, 1.432], [3.9, 4.02, 2.4], [4.723, 11.397, 11.468], [0.765, 0.994, 10.873], [9.834, 0.019, 11.103], [3.963, 1.199, 6.464], [1.462, 5.051, 8.113], [5.418, 10.52, 2.45], [4.663, 1.58, 2.055], [5.468, 1.918, 8.809], [6.109, 5.826, 6.034], [2.847, 9.569, 10.992], [1.419, 7.705, 8.69], [8.205, 4.201, 5.254], [3.761, 11.151, 9.01], [6.044, 10.98, 7.369], [1.416, 5.592, 4.154], [6.359, 9.136, 5.439], [11.31, 0.189, 6.051], [9.322, 9.229, 0.805], [0.894, 3.643, 11.209], [3.846, 6.613, 3.318], [6.526, 8.4, 7.883], [0.38, 2.609, 7.885]], "Si": [[0.691, 11.21, 4.739], [7.736, 8.713, 4.703], [3.538, 2.491, 5.552], [4.485, 0.058, 1.595], [4.821, 4.94, 6.345], [0.725, 5.16, 0.285], [1.677, 6.218, 9.231], [9.511, 3.232, 5.276], [3.4, 2.5, 2.493], [1.721, 3.474, 7.792], [4.161, 10.348, 10.369], [10.092, 6.41, 2.106], [5.759, 9.442, 6.893], [6.864, 9.952, 2.072], [11.117, 0.032, 10.117], [9.205, 10.849, 0.955], [0.378, 9.03, 2.634], [8.19, 8.09, 0.547], [4.552, 5.755, 10.584], [0.874, 2.215, 0.498], [0.53, 9.044, 8.496]]}}, "run_times": ["melt and quench on the learned potential PET-MAD-S 1.6 (with VASP's single points, to correct its pressure), 4 runs (99 atoms): 6,201 to 7,591 s each on 4 vCPUs (AMD EPYC).", "r²SCAN+rVV10 relaxation in VASP, 6 runs (99 to 102 atoms): 519 to 1,653 s each on 16 vCPUs (AMD EPYC, Intel Xeon).", "r²SCAN response to a field in VASP, 4 runs (99 to 102 atoms): 1,410 to 2,679 s each on 16 vCPUs (AMD EPYC).", "r²SCAN+rVV10 force constants in VASP, 4 runs (99 to 102 atoms): 1,139 to 3,195 s each on 16 vCPUs (AMD EPYC, Intel Xeon).", "r²SCAN+rVV10 elastic constants in VASP, 6 runs (99 to 102 atoms): 1,441 to 4,283 s each on 16 vCPUs (AMD EPYC, Intel Xeon).", "HSE06 levels in VASP, 4 runs (99 to 102 atoms): 247 to 324 s each on 16 vCPUs (AMD EPYC).", "r²SCAN optical spectrum in VASP, 4 runs (99 to 102 atoms): 504 to 1,074 s each on 16 vCPUs (AMD EPYC).", "melt and quench on the learned potential PET-MAD-S 1.6, 2 runs (102 atoms): 4,844 to 5,424 s each on 4 vCPUs (Intel Xeon)."]}